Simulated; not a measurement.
{"formula": "Zr4AlSnC2", "space_group": "P-6m2", "property": "relaxed structure and formation energy", "method": {"name": "r²SCAN", "program": "dft", "known_error": "On alloys and other crystals with few anions or none in our tests, it missed measured formation enthalpies by 0.05 eV per atom and volumes by 1.5% on average. Its competing phases and elements may have used any of our builds. Put on one zero, their energies agreed within 0.13 meV per atom in nine of ten, but about one magnetic run in fifty ended in another state."}, "notes": ["A learned potential took the relaxation's first steps, and DFT finished it. No distortion of lower symmetry was looked for, except any that an order of spins or orbitals brings, so the crystal may be unstable against one.", "The values with spin–orbit coupling rest on a further run, with no atom moved. All the others leave it out.", "The hull is built from a list of measured and predicted phases of these elements, in the same method. Most of those were relaxed by a learned potential and then loosely by DFT, which in a few left the potential's cell as it was.", "In our tests the cohesive energies of 22 transition metals missed by 0.4 eV per atom on average, and a compound carries its elements' errors in proportion.", "The states at the Fermi level are averaged over about 0.1 eV.", "A label such as Zr1 counts that element's sites, in the structure's order.", "Our list of phases has no other structure of this formula, so none was compared.", "r²SCAN puts grey tin, the reference for Sn, about 0.1 eV per atom too far below white tin, the metal (against the real difference in Mehl et al., arXiv:2010.07168). So a metal's formation energy can be about 0.1 eV too high for each Sn atom, as our fit to measured intermetallics also finds, with a wide scatter. That changes its energy above the hull only where elemental Sn is a competing phase."], "values": {"formation_energy_eV_per_atom": -0.816, "energy_above_hull_meV_per_atom": 33, "cohesive_energy_eV_per_atom": 6.42, "band_gap_eV": 0.0, "states_at_fermi_level_per_eV_per_atom": 0.31, "unenhanced_sommerfeld_coefficient_mJ_per_K2_per_mol_of_atoms": 0.74, "density_g_per_cm3": 6.26, "volume_Å3_per_atom": 17.73, "magnetic_order": "none", "formation_energy_with_spin_orbit_eV_per_atom": -0.817, "band_gap_with_spin_orbit_eV": 0.0, "states_at_fermi_level_with_spin_orbit_per_eV_per_atom": 0.31, "dimensions_of_bonding": 3, "is_polar": false, "nearest_neighbours_Å": {"Zr–C": 2.3, "Zr–Al": 3.05, "Zr–Sn": 3.11}, "neighbours": {"Zr1": "3 C at 2.30 Å, 3 Sn at 3.11 Å and 9 Zr (3 at 3.17 and 6 at 3.35 Å)", "Zr2": "3 C at 2.31 Å, 3 Al at 3.05 Å and 9 Zr (3 at 3.17 and 6 at 3.35 Å)", "Al": "6 Zr at 3.05 Å", "Sn": "6 Zr at 3.11 Å and 6 Sn at 3.35 Å [anticuboctahedron]", "C": "6 Zr (3 at 2.30 and 3 at 2.31 Å) [CZr₆ octahedron, angles 87 to 93°]"}, "shortest_distances_of_other_pairs_Å": {"Al–Al": 3.35}, "lowest_mixture_of_other_formulas": [{"formula": "Zr3SnC2", "space_group": "P6_3/mmc", "share_of_atoms": 0.75, "formation_energy_eV_per_atom": -0.951, "structure_is_by_analogy": true}, {"formula": "Zr6Al7", "space_group": "R-3m", "share_of_atoms": 0.163, "formation_energy_eV_per_atom": -0.558, "structure_is_by_analogy": true}, {"formula": "Zr4Al3", "space_group": "P6/mmm", "share_of_atoms": 0.087, "formation_energy_eV_per_atom": -0.512, "structure_is_from": "the Materials Project"}], "energy_above_that_mixture_meV_per_atom": 33}, "structure": {"cell": {"a": 3.35, "c": 14.589}, "sites": [["Zr", "2g", 0, 0, 0.3332], ["Zr", "2h", "1/3", "2/3", 0.1614], ["Al", "1a", 0, 0, 0], ["Sn", "1d", "1/3", "2/3", 0.5], ["C", "2i", "2/3", "1/3", 0.2477]], "relaxed_in": "r²SCAN", "before_relaxation": {"source": "a calculated one, made by putting other elements into a structure from the Materials Project or the Crystallography Open Database and relaxing it with the learned potential PET-OMat", "space_group": "P-6m2", "cell": {"a": 3.348, "c": 14.664}, "sites": [["Zr", "2g", 0, 0, 0.333], ["Zr", "2h", "1/3", "2/3", 0.1618], ["Al", "1a", 0, 0, 0], ["Sn", "1d", "1/3", "2/3", 0.5], ["C", "2i", "2/3", "1/3", 0.2484]]}}, "notes_on_the_results": {"notes": ["Through its 3 C, each Zr shares edges with 3 Zr, and corners with 9 Zr (Zr–C–Zr 93 to 180°). That count leaves out Al and Sn.", "The formation energy is relative to ω-Zr (lower in r²SCAN than its usual form), fcc Al, grey Sn and graphite.", "No lower state came from starting with parallel spins."]}, "run_times": {"relaxation_and_ground_state": ["The learned potential PET-MAD, first guess at the structure, which DFT may not use (8 atoms): 14 s on 4 vCPUs (AMD EPYC).", "r²SCAN single point, 4 runs (8 atoms): from 4 s (363 k-points, light settings) to 38 s (900 k-points) on 4 vCPUs, summing to 71 s.", "r²SCAN single point (8 atoms, 363 k-points, spin-polarised, light settings): 10 s on 16 vCPUs (AMD EPYC).", "r²SCAN relaxation (8 atoms, 363 k-points, 4 steps): 55 s on 4 vCPUs (AMD EPYC 7571).", "r²SCAN single point with band energies (8 atoms, 432 k-points, bands at 150 k-points): 50 s on 4 vCPUs (AMD EPYC 7R13).", "r²SCAN single point with density of states (8 atoms, 162 k-points, 1,296-point k-mesh for the density of states): 9 s on 4 vCPUs (AMD EPYC 9R45).", "r²SCAN+SOC single point with density of states (8 atoms, 162 k-points, 1,296-point k-mesh for the density of states): 17 s on 16 vCPUs (AMD EPYC).", "Together these used 20 vCPU-minutes."]}}